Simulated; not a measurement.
{"formula": "CaRhSn", "space_group": "P-62m", "property": "plasma frequency and Fermi velocity", "method": {"name": "r²SCAN", "program": "The DFT code and BoltzTraP2 26.3.1", "known_error": "In our tests on 28 metals, its plasma frequencies missed the measured ones by 13% in the median and were mostly too high, most of all in the magnets Fe and FeSn, at 1.7 and 2.6 times the measured."}, "notes": ["BoltzTraP2 interpolated the bands from 592 irreducible k-points. The sums over the Fermi surface are at 300 K, without spin–orbit coupling. The plasma frequency is Drude's, unscreened. All electrons are taken to have one mean free path λ, which isn't calculated. Correlations that make electrons heavier are left out."], "caution": "The crystal's structure or ground state is in some doubt; see the notes after the results.", "structure": {"cell": {"a": 7.187, "c": 4.309}, "sites": [["Ca", "3f", 0.411, 0, 0], ["Rh", "1a", 0, 0, 0], ["Rh", "2d", "1/3", "2/3", 0.5], ["Sn", "3g", 0.7484, 0, 0.5]], "relaxed_in": "r²SCAN", "starting_structure": "a calculated one from the Alexandria database"}, "values": {"plasma_frequency_eV": 3.37, "rms_fermi_velocity_1e5_m_per_s": 4.42, "resistivity_times_mean_free_path_1e-16_ohm_m2": 22.0, "lowest_plasma_frequency_eV": 2.43, "highest_plasma_frequency_eV": 3.75, "resistivity_times_mean_free_path_along_best_axis_1e-16_ohm_m2": 19.5, "resistivity_times_mean_free_path_along_worst_axis_1e-16_ohm_m2": 29.2}, "ground_state": {"method": "r²SCAN", "program": "dft", "energy_above_hull_meV_per_atom": 72, "magnetic_order": "none"}, "notes_on_the_results": {"notes": ["The plasma frequency is 3.75 eV in the ab plane and 2.43 along c, with a root mean square of 3.37. On their own k-mesh, these sums have 0.48 states per eV and atom at the Fermi level.", "The resistivity times λ is 19.5 × 10⁻¹⁶ Ω m² in the ab plane and 29.2 along c, with a harmonic mean of 22.0.", "The remaining notes are on the crystal's structure and ground state.", "The crystal lies 72 meV per atom above another structure of this formula, one from OQMD in space group Pnma."]}, "run_times": {"this_property": ["r²SCAN single point with band energies, 2 runs (9 atoms, 324 k-points): 27 s (bands at 48 k-points) and 41 s (bands at 96 k-points) on 4 vCPUs (Intel Xeon).", "r²SCAN single point with band energies, 5 runs (9 atoms, 324 k-points): from 17 s (bands at 231 k-points) to 38 s (bands at 320 k-points) on 16 vCPUs (Intel Xeon), summing to 2.4 min.", "BoltzTraP2, band interpolation and Boltzmann transport, 4 runs (9 atoms, 6 bands): from 4 s (48 irreducible k-points) to 10 s (592 irreducible k-points) on 4 vCPUs (AMD EPYC), summing to 25 s.", "Together these used 45 vCPU-minutes."]}}